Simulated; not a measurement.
{"formula": "NiPd5Se", "space_group": "P4/mmm", "property": "relaxed structure and formation energy", "method": {"name": "r²SCAN", "program": "dft", "known_error": "On magnetic metals in our tests, it missed measured formation enthalpies by 0.08 eV per atom and volumes by 2% on average. Its competing phases and elements may have used any of our builds. Put on one zero, their energies agreed within 0.13 meV per atom in nine of ten, but about one magnetic run in fifty ended in another state."}, "notes": ["A learned potential took the relaxation's first steps, and DFT finished it. No distortion of lower symmetry was looked for, except any that an order of spins or orbitals brings, so the crystal may be unstable against one.", "The hull is built from a list of measured and predicted phases of these elements, in the same method. Most of those were relaxed by a learned potential and then loosely by DFT, which in a few left the potential's cell as it was.", "In our tests the cohesive energies of 22 transition metals missed by 0.4 eV per atom on average, and a compound carries its elements' errors in proportion.", "The states at the Fermi level are averaged over about 0.1 eV.", "A label such as Pd1 counts that element's sites, in the structure's order.", "The formation energy is relative to ferromagnetic fcc Ni, fcc Pd (ferromagnetic in r²SCAN, unlike the real metal; the moments lower that metal by about 10 meV per Pd atom) and trigonal Se.", "Our list of phases has no other structure of this formula, so none was compared.", "r²SCAN can give a metal moments that are too large, or that the real one lacks, and can choose the wrong order."], "caution": "Some of these results are doubtful; see the notes after them.", "values": {"formation_energy_eV_per_atom": -0.094, "energy_above_hull_meV_per_atom": 39, "cohesive_energy_eV_per_atom": 4.05, "band_gap_eV": 0.0, "states_at_fermi_level_per_eV_per_atom": 0.42, "unenhanced_sommerfeld_coefficient_mJ_per_K2_per_mol_of_atoms": 0.99, "density_g_per_cm3": 10.21, "volume_Å3_per_atom": 15.57, "magnetic_order": "antiferromagnetic", "kind_of_order_is_decided_in_this_method": false, "net_moment_μB_per_formula_unit": 0.0, "dimensions_of_bonding": 3, "is_polar": false, "nearest_neighbours_Å": {"Pd–Se": 2.55, "Ni–Pd": 2.72, "Pd–Pd": 2.72}, "neighbours": {"Ni": "12 Pd (8 at 2.72 and 4 at 2.79 Å) [cuboctahedron]", "Pd1": "8 Pd at 2.72 Å and 4 Ni at 2.79 Å [cuboctahedron]", "Pd2": "2 Se at 2.55 Å, 2 Ni at 2.72 Å and 7 Pd (2 at 2.72, 4 at 2.79 and 1 at 3.25 Å)", "Se": "8 Pd at 2.55 Å [SePd₈ cube]"}, "shortest_distances_of_other_pairs_Å": {"Ni–Ni": 3.94}, "lowest_mixture_of_other_formulas": [{"formula": "NiPd3", "space_group": "P4/mmm", "share_of_atoms": 0.571, "formation_energy_eV_per_atom": -0.023, "structure_is_by_analogy": true}, {"formula": "Pd7Se4", "space_group": "P2_12_12", "share_of_atoms": 0.349, "formation_energy_eV_per_atom": -0.302, "structure_is_from": "the Materials Project"}, {"formula": "Pd4Se", "space_group": "P-42_1c", "share_of_atoms": 0.079, "formation_energy_eV_per_atom": -0.174, "structure_is_from": "the Materials Project"}], "energy_above_that_mixture_meV_per_atom": 39}, "structure": {"cell": {"a": 3.941, "c": 7.016}, "sites": [["Ni", "1a", 0, 0, 0], ["Pd", "1c", 0.5, 0.5, 0], ["Pd", "4i", 0, 0.5, 0.2682], ["Se", "1d", 0.5, 0.5, 0.5]], "relaxed_in": "r²SCAN", "before_relaxation": {"source": "a calculated one from the Alexandria database", "space_group": "P4/mmm", "cell": {"a": 3.953, "c": 7.107}, "sites": [["Ni", "1a", 0, 0, 0], ["Pd", "1c", 0.5, 0.5, 0], ["Pd", "4i", 0, 0.5, 0.2703], ["Se", "1d", 0.5, 0.5, 0.5]]}}, "notes_on_the_results": {"notes": ["The magnetic order is undecided, since the lowest states are too close to rank with confidence.", "In its magnetic order, a distortion strains the crystal by up to 0.7% and shifts atoms by up to 0.02 Å, which is averaged out in the structure that is given."]}, "run_times": {"relaxation_and_ground_state": ["The learned potential PET-OMat, first guess at the structure, which DFT may not use (7 atoms): 11 s on 4 vCPUs (AMD EPYC).", "r²SCAN single point, 9 runs (spin-polarised): from 22 s (7 atoms, 96 k-points) to 3.1 min (14 atoms, 200 k-points, light settings) on 4 vCPUs (AMD EPYC), summing to 9.6 min.", "r²SCAN single point, 4 runs (14 atoms, 400 k-points, spin-polarised): 3.3 to 5.3 min each on 16 vCPUs (AMD EPYC), summing to 19 min.", "r²SCAN relaxation, 6 runs (spin-polarised): from 57 s (7 atoms, 384 k-points, 5 steps) to 8.3 min (14 atoms, 400 k-points, 4 steps) on 16 vCPUs (AMD EPYC), summing to 29 min.", "r²SCAN single point (7 atoms, 392 k-points, light settings): 11 s on 4 vCPUs (AMD EPYC).", "r²SCAN single point, 6 runs (14 atoms, spin-polarised): from 17 s (216 k-points, light settings) to 38 s (400 k-points) on 16 vCPUs (AMD EPYC), summing to 2.7 min.", "r²SCAN relaxation, 4 runs (14 atoms, spin-polarised, 5 steps): from 18 s (168 k-points) to 53 s (400 k-points) on 16 vCPUs (AMD EPYC), summing to 2.5 min.", "r²SCAN single point with band energies (14 atoms, 400 k-points, bands at 198 k-points, spin-polarised): 69 s on 16 vCPUs (AMD EPYC).", "Together these used 15 vCPU-hours."]}}